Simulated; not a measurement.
{"formula": "WO3", "space_group": "Cmcm", "property": "infrared spectrum", "method": {"name": "r²SCAN, from the harmonic vibrations at Γ and the Born charges", "program": "dft", "known_error": "In our tests of r²SCAN on 200 measured infrared and Raman lines of 41 crystals, half of the frequencies were within 1.6% and nine in ten within 7%, soft ones worst, but no intensity was compared with a measurement."}, "notes": ["By symmetry, the optical modes are 3Ag + 3B1g + B2g + 2B3g, seen in Raman spectra alone; 3B1u + 4B2u + 3B3u, seen in infrared spectra alone; and 2Au, seen in neither.", "Only a few kinds of bond are examined in naming a mode's motion, so it may also stretch others.", "The lines are at their harmonic, transverse frequencies. Stability away from Γ wasn't calculated. Intensities are areas, averaged over directions and for a mole of the formula as it's written. A relative one has the largest as 100, and is null where symmetry forbids the line. Brackets give the direction of the field that is absorbed. Only the main shares of the kinetic energy are given.", "The values leave out spin–orbit coupling.", "The remaining notes are on the crystal's structure and ground state.", "The gap in r²SCAN is typically 20 to 30% too narrow, by our tests.", "With spin–orbit coupling a gap in r²SCAN is usually too narrow, so it needn't be nearer the real one than the gap without."], "caution": "Some of these results are doubtful; see the notes after them.", "structure": {"cell": {"a": 5.469, "b": 5.505, "c": 7.431}, "sites": [["W", "4c", 0, 0.0637, 0.25], ["O", "4a", 0, 0, 0], ["O", "8g", 0.2526, 0.7699, 0.25]], "relaxed_in": "r²SCAN", "starting_structure": "a calculated one from the Materials Project"}, "values": {"infrared_active_lines": 10, "strongest_line_cm-1": 113, "its_intensity_km_per_mol": 2451, "total_intensity_km_per_mol": 9481, "highest_polar_longitudinal_frequency_cm-1": 1013, "lines": [{"frequency_cm-1": 73, "symmetry": "B1g", "relative_intensity": null, "raman_active": true, "kinetic_energy": "W 83%, O 17%"}, {"frequency_cm-1": 100, "symmetry": "Ag", "relative_intensity": null, "raman_active": true, "kinetic_energy": "W 86%"}, {"frequency_cm-1": 113, "symmetry": "B1u (∥ c)", "relative_intensity": 100, "raman_active": false, "kinetic_energy": "O 80%, W 20%", "motion": "stretches W–O"}, {"frequency_cm-1": 244, "symmetry": "B3g", "relative_intensity": null, "raman_active": true, "kinetic_energy": "W 63%, O 37%"}, {"frequency_cm-1": 245, "symmetry": "B3u (∥ a)", "relative_intensity": 0, "raman_active": false, "kinetic_energy": "O 100%"}, {"frequency_cm-1": 270, "symmetry": "Au", "relative_intensity": null, "raman_active": false, "kinetic_energy": "O 100%"}, {"frequency_cm-1": 281, "symmetry": "B1g", "relative_intensity": null, "raman_active": true, "kinetic_energy": "O 87%"}, {"frequency_cm-1": 282, "symmetry": "B2u (∥ b)", "relative_intensity": 4, "raman_active": false, "kinetic_energy": "O 97%"}, {"frequency_cm-1": 291, "symmetry": "B2g", "relative_intensity": null, "raman_active": true, "kinetic_energy": "O 100%"}, {"frequency_cm-1": 313, "symmetry": "B2u (∥ b)", "relative_intensity": 16, "raman_active": false, "kinetic_energy": "O 85%"}, {"frequency_cm-1": 315, "symmetry": "Ag", "relative_intensity": null, "raman_active": true, "kinetic_energy": "O 89%"}, {"frequency_cm-1": 323, "symmetry": "B1u (∥ c)", "relative_intensity": 0, "raman_active": false, "kinetic_energy": "O 99%"}, {"frequency_cm-1": 323, "symmetry": "B3u (∥ a)", "relative_intensity": 25, "raman_active": false, "kinetic_energy": "O 83%, W 17%"}, {"frequency_cm-1": 328, "symmetry": "Au", "relative_intensity": null, "raman_active": false, "kinetic_energy": "O 100%"}, {"frequency_cm-1": 424, "symmetry": "B3g", "relative_intensity": null, "raman_active": true, "kinetic_energy": "O 63%, W 37%"}, {"frequency_cm-1": 609, "symmetry": "B1u (∥ c)", "relative_intensity": 91, "raman_active": false, "kinetic_energy": "O 100%", "motion": "stretches W–O"}, {"frequency_cm-1": 712, "symmetry": "B1g", "relative_intensity": null, "raman_active": true, "kinetic_energy": "O 96%", "motion": "stretches W–O"}, {"frequency_cm-1": 721, "symmetry": "B3u (∥ a)", "relative_intensity": 90, "raman_active": false, "kinetic_energy": "O 96%", "motion": "stretches W–O"}, {"frequency_cm-1": 797, "symmetry": "B2u (∥ b)", "relative_intensity": 61, "raman_active": false, "kinetic_energy": "O 97%", "motion": "stretches W–O"}, {"frequency_cm-1": 797, "symmetry": "Ag", "relative_intensity": null, "raman_active": true, "kinetic_energy": "O 97%", "motion": "stretches W–O"}, {"frequency_cm-1": 1008, "symmetry": "B2u (∥ b)", "relative_intensity": 0, "raman_active": false, "kinetic_energy": "O 100%", "motion": "stretches W–O"}]}, "ground_state": {"method": "r²SCAN", "program": "dft", "energy_above_hull_meV_per_atom": 0, "magnetic_order": "none"}, "notes_on_the_results": {"notes": ["The second strongest line, at 609 cm⁻¹, is 91% as strong as the strongest, so a small error could make them change places.", "The Born charges, as means over directions and each element's atoms, are 8.65 for W and −2.88 for O. A line's dipole needn't follow from the mean Born charges, since their principal values run from 7.10 to 10.47 for W and from −8.02 to −0.98 for O."]}, "run_times": {"this_property": ["r²SCAN DFPT Γ-point phonons, permittivity and Born charges with their ground state (8 atoms, 128 k-points, further k-points of its own for the field's response): 24 s on 16 vCPUs (AMD EPYC).", "r²SCAN DFPT Γ-point phonons with their ground state (8 atoms, 512 k-points): 24 s on 16 vCPUs (AMD EPYC).", "Together these used 13 vCPU-minutes."]}}